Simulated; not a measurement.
{"formula": "WMo2Te2Se2S2", "space_group": "P3m1", "property": "relaxed structure and formation energy", "method": {"name": "r²SCAN+rVV10", "program": "our DFT code", "known_error": "On layered crystals in our tests, it missed measured formation enthalpies by 0.08 eV per atom and volumes by 1.9% on average. Its competing phases and elements may have used any of our builds. Put on one zero, their energies agreed within 0.13 meV per atom in nine of ten, but about one magnetic run in fifty ended in another state."}, "notes": ["A learned potential took the relaxation's first steps, and DFT finished it. No distortion of lower symmetry was looked for, except any that an order of spins or orbitals brings, so the crystal may be unstable against one.", "The values with spin–orbit coupling rest on a further run, with no atom moved. All the others leave it out. In our tests on six compounds, our DFT code and VASP differed by 0.01 eV per atom on average in the coupling's effect on the formation energy.", "The hull is built from a list of measured and predicted phases of these elements, in the same method. Most of those were relaxed by a learned potential and then loosely by DFT, which in a few left the potential's cell as it was.", "In our tests the cohesive energies of 22 transition metals missed by 0.4 eV per atom on average, and a compound carries its elements' errors in proportion.", "A label such as Mo1 counts that element's sites, in the structure's order."], "caution": "Some of these results are doubtful; see the notes after them.", "values": {"formation_energy_eV_per_atom": -0.589, "energy_above_hull_meV_per_atom": 70, "cohesive_energy_eV_per_atom": 4.7, "band_gap_eV": 0.0, "states_at_fermi_level_per_eV_per_atom": 0.04, "unenhanced_sommerfeld_coefficient_mJ_per_K2_per_mol_of_atoms": 0.08, "density_g_per_cm3": 7.19, "volume_Å3_per_atom": 21.89, "magnetic_order": "none", "formation_energy_with_spin_orbit_eV_per_atom": -0.577, "band_gap_with_spin_orbit_eV": 0.0, "states_at_fermi_level_with_spin_orbit_per_eV_per_atom": 0.04, "dimensions_of_bonding": 2, "is_polar": true, "nearest_neighbours_Å": {"W–S": 2.44, "Mo–Se": 2.53, "Mo–Te": 2.69}, "neighbours": {"W": "6 S at 2.44 Å and 6 W at 3.32 Å [WS₆ trigonal prism]", "Mo1": "6 Se at 2.53 Å and 6 Mo at 3.32 Å [MoSe₆ trigonal prism]", "Mo2": "6 Te at 2.69 Å and 6 Mo at 3.32 Å [MoTe₆ trigonal prism]", "Te1 and Te2": "3 Mo at 2.69 Å", "Se1 and Se2": "3 Mo at 2.53 Å", "S1 and S2": "3 W at 2.44 Å"}, "lowest_mixture_of_other_formulas": [{"formula": "MoTe2", "space_group": "P6_3/mmc", "share_of_atoms": 0.333, "formation_energy_eV_per_atom": -0.306, "structure_is_from": "the Materials Project"}, {"formula": "WS2", "space_group": "P6_3/mmc", "share_of_atoms": 0.333, "formation_energy_eV_per_atom": -0.916, "structure_is_from": "the Materials Project"}, {"formula": "MoSe2", "space_group": "R3m", "share_of_atoms": 0.333, "formation_energy_eV_per_atom": -0.754, "structure_is_from": "the Materials Project"}], "energy_above_that_mixture_meV_per_atom": 70}, "structure": {"cell": {"a": 3.324, "c": 20.596}, "sites": [["W", "1a", 0, 0, 0], ["Mo", "1b", "1/3", "2/3", 0.3074], ["Mo", "1b", "1/3", "2/3", 0.6738], ["Te", "1a", 0, 0, 0.5825], ["Te", "1a", 0, 0, 0.7652], ["Se", "1a", 0, 0, 0.2272], ["Se", "1a", 0, 0, 0.3876], ["S", "1b", "1/3", "2/3", 0.0735], ["S", "1b", "1/3", "2/3", 0.9265]], "relaxed_in": "r²SCAN+rVV10", "before_relaxation": {"source": "a calculated one from the Alexandria database", "space_group": "P3m1", "cell": {"a": 3.345, "c": 23.084}, "sites": [["W", "1a", 0, 0, 0], ["Mo", "1b", "1/3", "2/3", 0.311], ["Mo", "1b", "1/3", "2/3", 0.6741], ["Te", "1a", 0, 0, 0.592], ["Te", "1a", 0, 0, 0.7563], ["Se", "1a", 0, 0, 0.2388], ["Se", "1a", 0, 0, 0.3832], ["S", "1b", "1/3", "2/3", 0.0659], ["S", "1b", "1/3", "2/3", 0.9341]]}}, "notes_on_the_results": {"notes": ["The states at the Fermi level are averaged over about 0.1 eV. Its bands overlap so little that this average may be what gives it most of them, so they and the Sommerfeld coefficient are only rough.", "Through its 6 S, W shares edges with 6 W. Through its 6 Se, Mo1 shares edges with 6 Mo. Through its 6 Te, Mo2 shares edges with 6 Mo.", "The strongest bonds, judged by their lengths, form layers, and the shortest contact between those is Se–S at 3.70 Å.", "The formation energy is relative to bcc W, bcc Mo, trigonal Te, trigonal Se and orthorhombic S₈.", "Another structure of this formula, one from the Materials Project in space group P3m1 too but with its atoms arranged differently, lies 17 meV per atom above the crystal.", "No lower state came from starting with parallel spins.", "Any gap is under 0.05 eV, as the valence and conduction bands touch or nearly do.", "With spin–orbit coupling any gap is at most 0.04 eV.", "Its bands, in r²SCAN+rVV10, touch or overlap only slightly, and that functional can close a real gap."]}, "run_times": {"relaxation_and_ground_state": ["The learned potential PET-MAD, first guess at the structure, which DFT may not use (9 atoms): 15 s on 4 vCPUs (AMD EPYC).", "Our DFT code, r²SCAN+rVV10 single point, 5 runs (9 atoms): from 10 s (225 k-points, light settings) to 23 s (225 k-points, spin-polarised, light settings) on 4 vCPUs (AMD EPYC), summing to 91 s.", "Our DFT code, r²SCAN+rVV10 relaxation, 3 runs (9 atoms): from 14 s (144 k-points, 7 steps) to 15 s (242 k-points, 5 steps) on 16 vCPUs (AMD EPYC), summing to 43 s.", "Our DFT code, r²SCAN+rVV10 single point with band energies, 3 runs (9 atoms, 288 k-points): from 10 s (bands at 49 k-points) to 25 s (bands at 482 k-points) on 16 vCPUs (AMD EPYC), summing to 55 s.", "Our DFT code, r²SCAN+rVV10 single point with band energies (9 atoms, 288 k-points, bands at 11 k-points): 20 s on 4 vCPUs (AMD EPYC).", "Our DFT code, r²SCAN+rVV10 single point with density of states (9 atoms, 144 k-points, 1,152-point k-mesh for the density of states): 22 s on 16 vCPUs (AMD EPYC).", "Our DFT code, r²SCAN+rVV10+SOC single point with density of states (9 atoms, 144 k-points, 1,152-point k-mesh for the density of states): 1.9 min on 16 vCPUs (AMD EPYC).", "Our DFT code, r²SCAN+rVV10+SOC single point with band energies (9 atoms, 144 k-points, bands at 11 k-points): 13 s on 16 vCPUs (AMD EPYC).", "Together these used 74 vCPU-minutes."]}}